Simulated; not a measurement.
{"formula": "BaGeRuO5", "space_group": "C2/c", "property": "Bader charges", "method": {"name": "r²SCAN, with Bader's analysis of the density", "program": "our DFT code", "known_error": "In our tests on over 100 crystals, our DFT code's and VASP's mean charges of an element differed by 0.01 e in the median, and by about 0.3 e at most, in perchlorates, where our DFT code's match a calculation with all the electrons."}, "notes": ["Sites are numbered by element in the order of the structure's list, and are given only where an element's atoms differ by 0.05 e or more.", "A Bader charge is not an oxidation state: in a salt it's usually smaller, and in an alloy it also counts how the atoms share the space.", "Our own script averages the atoms' charges, and gives any maximum of the density on a bond between two like atoms of a non-metal or metalloid to those atoms.", "The remaining notes are on the crystal's structure and ground state.", "r²SCAN can choose the wrong magnetic order, or give one to a crystal that really has none."], "caution": "The crystal's structure or ground state is in some doubt; see the notes after the results.", "values": {"mean_charges_e": {"Ba": 1.63, "Ge": 2.43, "Ru": 1.9, "O": -1.19}, "charges_of_unlike_sites_e": {"O1": -0.96, "O2": -1.24, "O3": -1.26}, "mean_basin_volumes_Å3": {"Ba": 22.5, "Ge": 8.0, "Ru": 11.1, "O": 13.6}}, "structure": {"cell": {"a": 6.975, "b": 9.457, "c": 7.263, "beta": 113.86}, "sites": [["Ba", "4e", 0, 0.34, 0.25], ["Ge", "4e", 0, 0.6963, 0.25], ["Ru", "4a", 0, 0, 0], ["O", "4e", 0, 0.0458, 0.25], ["O", "8f", 0.0963, 0.2016, 0.6036], ["O", "8f", 0.1939, 0.4188, 0.916]], "relaxed_in": "r²SCAN", "starting_structure": "a calculated one from the Alexandria database"}, "ground_state": {"method": "r²SCAN", "program": "our DFT code", "energy_above_hull_meV_per_atom": 56, "magnetic_order": "antiferromagnetic"}, "notes_on_the_results": {"notes": ["The remaining notes are on the crystal's structure and ground state.", "Without a U, the gap in r²SCAN of a compound with moments on an open d shell can be several times too narrow.", "The ground state leaves out spin–orbit coupling, which is strong on Ru, and can change or remove the moments, and with them the order and any gap."]}, "run_times": {"this_property": ["Our DFT code, r²SCAN single point with Bader charges (32 atoms, 90 k-points, spin-polarised): 36 s on 16 vCPUs (AMD EPYC)."]}}